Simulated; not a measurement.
{"formula": "ScIrPtAl", "space_group": "F-43m", "property": "Mössbauer parameters", "of": {"nucleus": "193Ir"}, "method": {"name": "r²SCAN", "program": "dft", "known_error": "In our tests its isomer shifts missed 7 measured ones by 0.12 mm/s on average, of a range of 2.5, but none was in an alloy."}, "notes": ["The parameters are for atoms at rest. They are calculated with harder PAW data than usual. Velocities are for the γ ray of 73 keV.", "The isomer shift is against Ir metal, from the density at the nucleus by a straight line that is fitted to the measured shifts of 7 sites. So few sites make the known error itself unsure, and five of them are complex ions, which we calculated in salts of our own choice.", "The values leave out spin–orbit coupling."], "structure": {"cell": {"a": 6.279}, "sites": [["Sc", "4a", 0, 0, 0], ["Ir", "4c", 0.25, 0.25, 0.25], ["Pt", "4d", 0.75, 0.75, 0.75], ["Al", "4b", 0.5, 0.5, 0.5]], "relaxed_in": "r²SCAN", "starting_structure": "a calculated one from the Alexandria database"}, "values": {"sites": {"Ir": {"isomer_shift_mm_per_s": 0.46, "quadrupole_splitting_mm_per_s": 0}}}, "ground_state": {"method": "r²SCAN", "program": "dft", "energy_above_hull_meV_per_atom": 102, "magnetic_order": "none"}, "notes_on_the_results": {"notes": ["By Löwdin's projections, Ir's d orbitals hold 8.18 electrons. These counts move charge from anions to cations, so they compare only between sites with like neighbours, and to about 0.03 electron."]}, "run_times": {"this_property": ["r²SCAN single point with electric field gradients, 2 runs (4 atoms, 800 eV cutoff): 63 s (19×19×19 k-mesh) and 1.9 min (25×25×25 k-mesh) on 4 vCPUs (Intel Xeon).", "r²SCAN single point (4 atoms, 15×15×15 k-mesh): 25 s on 4 vCPUs (Intel Xeon).", "Together these used 14 vCPU-minutes."]}}